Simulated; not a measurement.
{"formula": "TiPd3Zn", "space_group": "C2/c", "property": "orbital make-up of the electronic states", "method": {"name": "r²SCAN, with Löwdin's projections of the states", "program": "our DFT code", "known_error": "In our tests on 61 crystals, our DFT code and VASP agreed within 0.05 eV on a centre and 1 point on a share nine times in ten, but another choice of orbitals often changes a share by 10 to 60% of itself, and typically moves a centre by 0.1 eV, or by 0.3 for an early metal's d and 0.7 for a metal's p."}, "notes": ["Our DFT code projects the states on free atoms' orbitals, made orthogonal by Löwdin's method, and our own script averages over energy, so counts and shares are approximate.", "A shell's centre is the mean energy of the middle 80% of its filled states, over all its element's atoms, and its marks are the means around their 10% and 90% points. Its count includes its share of the bonds, so a formally empty shell has one too.", "In our tests against measurement (in arXiv:1505.05245 and arXiv:2007.11150), r²SCAN put the d states of Zn and Cd 1.6 to 3.2 eV too high.", "Energies are from the Fermi level, and states are counted down to −12 eV, or −17 for Ti 3d and Zn 3d. A shell may have gaps between its marks, so its centre is a mean and needn't be a level. Weight in a distant band can pull a mark far out, and the centre too.", "Densities of states are of both spins, and are converged to about 5%, except beside narrow peaks and in dips. Those at the Fermi level are averaged over about 0.1 eV, so beside a steep edge they take in its tail.", "The rest of the states lies in shells that aren't named, such as most elements' outer s, or in no orbital, as between the atoms. Most metals' empty p shells aren't projected on, so their neighbours' counts and shares take in part of that weight."], "structure": {"cell": {"a": 4.577, "b": 14.386, "c": 4.569, "beta": 103.05}, "sites": [["Ti", "4e", 0, 0.1461, 0.25], ["Pd", "4e", 0, 0.5565, 0.25], ["Pd", "4e", 0, 0.7494, 0.25], ["Pd", "4e", 0, 0.9435, 0.25], ["Zn", "4e", 0, 0.354, 0.25]], "relaxed_in": "r²SCAN", "starting_structure": "a calculated one from the Alexandria database"}, "values": {"filled_shells": {"Ti 3d": {"electrons_per_atom": 2.8, "centre_eV": -2.32, "lower_mark_eV": -5.0, "upper_mark_eV": -0.2}, "Pd 4d": {"electrons_per_atom": 9.3, "centre_eV": -3.33, "lower_mark_eV": -5.0, "upper_mark_eV": -1.6}, "Zn 3d": {"electrons_per_atom": 10.0, "centre_eV": -7.26, "lower_mark_eV": -7.4, "upper_mark_eV": -6.6}}, "states_at_the_fermi_level_per_eV_per_atom": 0.45, "mean_states_per_eV_per_atom_in_ranges_from_the_fermi_level": {"−1.5 to 0 eV": 0.58, "−0.3 to 0 eV": 0.55, "0 to 0.3 eV": 0.5, "0 to 1.5 eV": 0.75}, "shares_at_the_fermi_level_percent": {"Ti 3d": 49, "Pd 4d": 21, "the rest": 29}, "states_at_the_fermi_level_per_eV_per_atom_of_its_element": {"Ti 3d": 1.12, "Pd 4d": 0.16, "Zn 3d": 0.009}}, "ground_state": {"method": "r²SCAN", "program": "our DFT code", "energy_above_hull_meV_per_atom": 47, "magnetic_order": "none"}, "notes_on_the_results": {"notes": ["Within 1.5 eV of the Fermi level the density of states, per eV and atom and averaged over about 0.1 eV, is highest (1.55) at +1.45 eV. Within 1.5 eV of the Fermi level it is lowest (0.44) at +0.75 eV."]}, "run_times": {"this_property": ["Our DFT code, r²SCAN single point with density of states (10 atoms, 8×8×8 k-mesh, 3,840-point k-mesh for the density of states): 2.3 min on 16 vCPUs (Intel Xeon)."]}}